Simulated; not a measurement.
{"formula": "Sr2MnCrN4", "space_group": "Pmmn", "property": "relaxed structure and formation energy", "method": {"name": "r²SCAN", "program": "dft", "known_error": "On compounds other than oxides and halides in our tests, it missed measured formation enthalpies by 0.06 eV per atom and volumes by 1.6% on average. Its competing phases and elements may have used any of our builds. Put on one zero, their energies agreed within 0.13 meV per atom in nine of ten, but about one magnetic run in fifty ended in another state."}, "notes": ["A learned potential took the relaxation's first steps, and DFT finished it. No distortion of lower symmetry was looked for, except any that an order of spins or orbitals brings, so the crystal may be unstable against one.", "The hull is built from a list of measured and predicted phases of these elements, in the same method. Most of those were relaxed by a learned potential and then loosely by DFT, which in a few left the potential's cell as it was.", "In our tests the cohesive energies of 22 transition metals missed by 0.4 eV per atom on average, and a compound carries its elements' errors in proportion.", "A label such as N1 counts that element's sites, in the structure's order.", "Our list of phases has no other structure of this formula, so none was compared.", "Its gap is called direct or indirect in the zone of the magnetic cell, which is twice as large as the crystal's primitive cell and folds its bands.", "r²SCAN can choose the wrong magnetic order, or give one to a crystal that really has none."], "caution": "Some of these results are doubtful; see the notes after them.", "structure": {"origin_choice": 2, "cell": {"a": 5.661, "b": 6.902, "c": 6.018}, "sites": [["Sr", "4e", 0.25, 0.0026, 0.2531], ["Mn", "2a", 0.25, 0.25, 0.7143], ["Cr", "2b", 0.25, 0.75, 0.6852], ["N", "4e", 0.25, 0.5291, 0.8323], ["N", "4f", 0.5083, 0.25, 0.491]], "relaxed_in": "r²SCAN", "before_relaxation": {"source": "a calculated one from the Alexandria database", "space_group": "Pmmn", "origin_choice": 2, "cell": {"a": 5.607, "b": 6.711, "c": 6.06}, "sites": [["Sr", "4e", 0.25, 0.0002, 0.2429], ["Mn", "2a", 0.25, 0.25, 0.6864], ["Cr", "2b", 0.25, 0.75, 0.6812], ["N", "4e", 0.25, 0.5016, 0.8176], ["N", "4f", 0.5007, 0.25, 0.5029]]}}, "values": {"formation_energy_eV_per_atom": -0.894, "energy_above_hull_meV_per_atom": 73, "cohesive_energy_eV_per_atom": 4.58, "band_gap_eV": 0.7, "gap_is_direct": false, "least_direct_gap_eV": 0.81, "density_g_per_cm3": 4.78, "volume_Å3_per_atom": 14.7, "magnetic_order": "antiferromagnetic", "kind_of_order_is_decided_in_this_method": true, "net_moment_μB_per_formula_unit": 0.0, "dimensions_of_bonding": 3, "is_polar": false, "nearest_neighbours_Å": {"Cr–N": 1.73, "Mn–N": 1.99, "Sr–N": 2.54}, "neighbours": {"Sr": "7 N at 2.54 to 2.88 Å [1 more N at 3.49 Å]", "Mn": "4 N (2 at 1.99 and 2 at 2.05 Å) [MnN₄, with angles of 95, 104 and 140°]", "Cr": "4 N (2 at 1.73 and 2 at 1.76 Å) [CrN₄ tetrahedron, angles 104 to 120°]", "N1": "1 Cr at 1.76 Å, 1 Mn at 2.05 Å (Cr–N–Mn 130°) and 3 Sr (1 at 2.54 and 2 at 2.88 Å)", "N2": "1 Cr at 1.73 Å, 1 Mn at 1.99 Å (Cr–N–Mn 175°) and 4 Sr (2 at 2.67 and 2 at 2.70 Å)"}, "shortest_distances_of_other_pairs_Å": {"Sr–Cr": 3.13, "Sr–Mn": 3.26, "Sr–Sr": 3.42, "Mn–Cr": 3.46}, "lowest_mixture_of_other_formulas": [{"formula": "Sr2CrN3", "space_group": "P-1", "share_of_atoms": 0.75, "formation_energy_eV_per_atom": -1.094}, {"formula": "MnN", "space_group": "Fm-3m", "share_of_atoms": 0.25, "formation_energy_eV_per_atom": -0.587, "structure_is_from": "the Materials Project"}], "energy_above_that_mixture_meV_per_atom": 73}, "notes_on_the_results": {"notes": ["In a separate calculation of its elastic constants at 0 K, a strain lowered the structure's energy, so it came out mechanically unstable. These values are for it undistorted.", "Through its 7 N, Sr shares edges with 6 Sr, 3 Mn and 3 Cr, and corners with 6 Sr, 1 Mn and 1 Cr. Through its 4 N, Mn shares edges with 6 Sr, and corners with 2 Sr and 4 Cr. Through its 4 N, Cr shares edges with 6 Sr, and corners with 2 Sr and 4 Mn.", "The formation energy is relative to fcc Sr (ferromagnetic in r²SCAN, unlike the real metal; the moments lower that metal by about 8 meV per Sr atom), antiferromagnetic δ-Mn (lower in r²SCAN than its usual form), antiferromagnetic bcc Cr and N₂ molecules.", "Without a U, the gap in r²SCAN of a compound with moments on an open d shell can be several times too narrow."]}, "run_times": {"relaxation_and_ground_state": ["The learned potential PET-OMat, first guess at the structure, which DFT may not use (16 atoms): 10 s on 4 vCPUs (Intel Xeon).", "r²SCAN single point, 7 runs (16 atoms, spin-polarised): from 16 s to 28 s (both of those: 96 k-points, light settings) on 4 vCPUs (AMD EPYC), summing to 2.5 min.", "r²SCAN single point, 21 runs (spin-polarised): from 8 s (16 atoms, 128 k-points, light settings) to 31 s (32 atoms, 90 k-points) on 16 vCPUs (AMD EPYC), summing to 5.3 min.", "r²SCAN relaxation, 2 runs (spin-polarised): 25 s (16 atoms, 160 k-points, 9 steps) and 48 s (32 atoms, 4×4×4 k-mesh, 6 steps) on 16 vCPUs (AMD EPYC).", "r²SCAN single point, 2 runs (16 atoms, 96 k-points, spin-polarised, light settings): 31 to 59 s each on 4 vCPUs (AMD EPYC).", "r²SCAN single point, 2 runs (spin-polarised, light settings): 19 s (16 atoms, 160 k-points) and 37 s (32 atoms, 48 k-points) on 16 vCPUs (AMD EPYC).", "r²SCAN single point with band energies, 3 runs (32 atoms, 90 k-points, spin-polarised): from 47 s (bands at 40 k-points) to 94 s (bands at 108 k-points) on 16 vCPUs (AMD EPYC), summing to 3.3 min.", "Together these used 3.2 vCPU-hours."]}}